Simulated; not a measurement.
{"formula": "Zn2GeTe4", "space_group": "I-42m", "property": "band gap under pressure", "method": {"name": "r²SCAN+rVV10, from cells of slightly less and more volume with the shape and atoms relaxed, at 0 K", "program": "dft", "known_error": "In our tests of r²SCAN on nine mostly stiff crystals without moments, the gap's dE/d ln V was on average 1.0 eV from the measured one and its dE/dP 7 meV per GPa, though a soft crystal's error per GPa can be many times that."}, "notes": ["The slopes leave out spin–orbit coupling, which can change them.", "The remaining notes are on the crystal's structure and ground state.", "Without spin–orbit coupling, a narrow gap in r²SCAN+rVV10 of a compound of Sb, Te, Hg or Tl can be too wide as well as too narrow.", "With spin–orbit coupling a gap in r²SCAN+rVV10 is usually too narrow, so it needn't be nearer the real one than the gap without."], "caution": "Some of these results are doubtful; see the notes after them.", "structure": {"cell": {"a": 6.056, "c": 11.534}, "sites": [["Zn", "4d", 0, 0.5, 0.25], ["Ge", "2a", 0, 0, 0], ["Te", "8i", 0.2398, 0.2398, 0.3828]], "relaxed_in": "r²SCAN+rVV10", "starting_structure": "a calculated one, made by putting other elements into a structure from the Materials Project or the Crystallography Open Database and relaxing it with the learned potential PET-OMat"}, "values": {"gap_slope_with_pressure_meV_per_GPa": -77.8, "gap_slope_with_log_volume_eV": 2.68, "least_direct_gap_slope_with_log_volume_eV": null, "hydrostatic_bulk_modulus_GPa": 34.4}, "ground_state": {"method": "r²SCAN+rVV10", "program": "dft", "energy_above_hull_meV_per_atom": 17, "band_gap_eV": 0.71, "band_gap_with_spin_orbit_eV": 0.48, "magnetic_order": "none"}, "notes_on_the_results": {"notes": ["With 2% less and more volume (steps of 0.02 in ln V), and the shape and atoms relaxed, the pressure changes by +0.71 and −0.67 GPa, which is a bulk modulus of 34.4 GPa. Each 1% of volume changes a by 0.41% and c by 0.19%.", "The r²SCAN+rVV10 gap changes by −57 meV when squeezed and by +50 meV when stretched, so dE/d ln V is 2.68 eV and dE/dP is −77.8 meV per GPa.", "The least direct gap changes by −56 meV when squeezed and by +38 meV when stretched. Those make no single slope. The squeezed side alone gives a dE/d ln V of 2.80 eV and the stretched side 1.88, and neither counts as a result."]}, "run_times": {"this_property": ["r²SCAN+rVV10 relaxation in a fixed cell, 5 runs (7 atoms, 200 k-points): from 7 s (1 step) to 14 s (4 steps) on 16 vCPUs (AMD EPYC), summing to 49 s.", "r²SCAN+rVV10 single point with band energies, 3 runs (7 atoms, 5×5×5 k-mesh, bands at 37 k-points): 16 to 21 s each on 4 vCPUs, summing to 53 s.", "Together these used 17 vCPU-minutes."]}}